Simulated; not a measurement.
{"formula": "Mo15S19", "space_group": "P6_3/m", "property": "dilute substitutional solute", "of": {"solute": "Y", "on_the_site_of": "Mo"}, "method": {"name": "r²SCAN supercell, relaxed in a fixed cell and corrected for its strain", "program": "dft", "known_error": "In pure non-magnetic metals, plain r²SCAN missed 22 measured heats of solution by 0.13 eV on average and up to 0.5, 32 changes of volume by 0.6 Å³ and up to 3.8, with transition metals' the worst, and 18 bindings with a vacancy by 0.07 eV and up to 0.2, and all three heats at saturation were 0.3 to 0.7 eV too high; no compound was checked; no magnet was checked in this functional."}, "notes": ["An element's sites are numbered in the order in which the structure lists them."], "caution": "The crystal's structure or ground state is in some doubt; see the notes after the results.", "values": {"replaces": "Mo", "site": ["Mo", "6h", 0.161, 0.5053, 0.25], "heat_of_solution_from_its_element_eV": -2.84, "chemical_potential_of_the_replaced_atom_for_that_heat_from_its_element_eV": 0.0, "heat_of_solution_at_saturation_eV": 1.41, "change_of_volume_Å3_per_solute_atom": 3.4}, "structure": {"cell": {"a": 9.248, "c": 19.111}, "sites": [["Mo", "6h", 0.161, 0.5053, 0.25], ["Mo", "12i", 0.0157, 0.1738, 0.0632], ["Mo", "12i", 0.1733, 0.6814, 0.1302], ["S", "4e", 0, 0, 0.1598], ["S", "4f", "1/3", "2/3", 0.0337], ["S", "6h", 0.0392, 0.6896, 0.25], ["S", "12i", 0.0158, 0.3793, 0.1434], ["S", "12i", 0.0264, 0.3147, 0.5468]], "relaxed_in": "r²SCAN", "starting_structure": "a measured one from the Crystallography Open Database"}, "ground_state": {"method": "r²SCAN", "program": "dft", "energy_above_hull_meV_per_atom": 73, "magnetic_order": "ferromagnetic", "kind_of_order_is_decided_in_this_method": false}, "notes_on_the_results": {"notes": ["One atom of Y took the place of one of Mo in a ferromagnetic supercell of 68 atoms that repeats every 9.2 Å, and the atoms were relaxed in the fixed cell. Each of three unlike sites was calculated.", "Its heat of solution on Mo1 is −2.84 eV, counted from hcp Y (space group P6_3/mmc, ferromagnetic in r²SCAN, unlike the real metal; the moments lower that metal by about 40 meV per Y atom), so dissolving it gives off heat. By these energies the host lies above a mixture of other phases, and so can't grow in equilibrium. The conditions that those would set stand in for its growth, with a chemical potential, counted from the element at 0 K, of 0.00 eV for Mo. The heat would be −2.12 eV on Mo3 and −1.52 eV on Mo2. At saturation the heat on Mo1 is 1.41 eV, with chemical potentials, counted from the elements at 0 K, of −4.25 eV for Y and 0.00 eV for Mo, in equilibrium with elemental Mo, solid MoS₂ from the Materials Project and solid YMo₆S₈ from the Materials Project. The higher the heat at saturation, the less dissolves there. The other elements' sites weren't calculated, and may be cheaper. The host lies 73 meV per atom above its competing phases of other formulas, and is taken as level with them for the chemical potentials, which is a convention: setting them by the host and some of those phases could move a heat by many times that much.", "With the Y on Mo1, relaxing moves the nearest atoms: 4 S by between 0.14 Å inwards and 0.14 Å outwards; 6 Mo by 0.06 Å inwards on average. The Y ends 2.49 Å off the site, and as nearest neighbours has 5 S at 2.66 Å. By the cell's stress and the host's bulk modulus, each atom of Y would swell the crystal by 3.4 Å³, or 16% of a mean atom's volume. This state has no moments, and no run started with one on the solute.", "On Mo3 the Y would change the volume by +11.7 Å³, ends 1.04 Å off the site, and has 5 S at 2.49 to 2.91 Å. On Mo2 it would change the volume by +12.9 Å³, ends 0.85 Å off the site, and has 5 S at 2.50 to 2.75 Å.", "No site between the atoms was calculated. Each cell was relaxed again after the Y had been pushed 0.3 Å off its place, so that no symmetry could hold it. That gained no more than 0.02 eV. A lower form may still have been missed. Zero-point motion and the entropy of vibrations are left out.", "The remaining notes are on the crystal's structure and ground state.", "The magnetic order is undecided, since the lowest states are too close to rank with confidence. DFT often gives a metal weak moments that the real one lacks, so this one's may not be real."]}, "run_times": {"this_property": ["Choice of a supercell: 1 s on 16 vCPUs (AMD EPYC).", "r²SCAN single point, 13 runs (68 atoms, 147 k-points): from 1.7 min to 33 min (both of those: spin-polarised) on 16 vCPUs, summing to 1.7 h.", "r²SCAN relaxation in a fixed cell, 15 runs (68 atoms, 18 k-points): from 78 s (7 steps) to 16 min (spin-polarised, 15 steps) on 16 vCPUs, summing to 1.7 h.", "Together these used 54 vCPU-hours.", "Its runs, timed or not, include those on the perfect crystal, but not any shared ones behind its elements' energies and its competing phases."]}}